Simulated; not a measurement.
{"formula": "Sm(SeO3)Cl", "space_group": "Pnma", "property": "point defect", "of": {"defect": "Zr on Sm's site"}, "method": {"name": "r²SCAN supercell at one k-point, searched from several starting structures in PBEsol, corrected for its size, and set against HSE06's band edges", "program": "VASP 6.6.1, with our DFT code for the band edges and the permittivity, and pydefect 0.10.1 for the correction"}, "notes": ["Charges from +1 to −3 were calculated, in a supercell of 48 atoms whose images lie 10.2 Å apart. There, at one mean-value k-point, away from Γ, VASP relaxed 20 defect structures with PBEsol, and then, with r²SCAN, the best at each charge that the defect held. A relaxation stops, often at its first step in the second functional, once it is predicted to gain under 4 meV more in the first or 8 meV in the second, and that gain is counted. One that runs out of steps may have up to 50 meV left. The size correction (after Kumagai and Oba) uses a static permittivity of 7.7 to 9.0 by axis.", "Aligned by the mean electrostatic potential, HSE06's valence-band top lies 0.59 eV below r²SCAN's, and its conduction-band bottom 0.44 eV above r²SCAN's, whose gap is 5.01 eV with the supercell's settings. The 4f electrons of Sm are held in the core, so any band edge, level or trapping that they would bring is left out. Unless it is said below, a deep level stays put while those edges move, so its depth changes by that edge's shift.", "Where Zr has a partly filled d or f shell, its levels are less sure, since r²SCAN misplaces such a shell.", "Each charge's spin was chosen at a k-point that splits degenerate levels, and in PBEsol unless another came close there, so a higher one may be the true one. Only the nearest neighbours are listed, so longer bonds may be left out. HSE06 often makes so wide a gap too narrow, by a few tenths of an eV or, in the widest, by over 2 eV, so levels may lie further from one edge or both than is given, and one just inside the true gap may be missed. The edges' error also passes into the formation energies of charged states, and of those with a shallow or localised carrier.", "The remaining notes are on the crystal's structure and ground state.", "Sm is calculated as trivalent, with its 4f electrons held in the core, so their moment and levels are left out. Its PAW file is pslibrary's, regenerated with an added f projector that was set by agreement with VASP.", "Sm's empty 4f level may really lie below the conduction band, and narrow the gap.", "The gap in r²SCAN is usually too narrow, unless a real 4f level lies inside it."], "caution": "Some of these results are doubtful; see the notes after them.", "values": {"host_band_gap_eV": 6.04, "stable_charges": [1, -1], "further_charges_may_be_stable": true, "transition_levels": [{"charges": "+1/-1", "above_valence_band_eV": 3.83, "below_conduction_band_eV": 2.21}], "formation_energy_with_fermi_level_at_valence_band_top_eV": {"+1": -1.18, "0": 2.66, "-1": 6.49}, "formation_energy_with_fermi_level_in_mid_gap_eV": 1.84, "growth_for_these_energies": {"chemical_potentials_from_elements_at_0_K_eV": {"Zr": -8.32, "Sm": -7.66}, "in_equilibrium_with": ["elemental Se", "solid ZrO₂ from the Materials Project", "solid Sm₃O₂(SeO₃)₂Cl from OQMD", "solid Sm₂O(SeO₃)₂ from OQMD"]}, "capture_of_a_carrier": {"charge_before": -1, "captures": "hole", "zero_phonon_line_eV": 3.83, "relaxation_energy_eV": 1.21, "mean_phonon_energy_meV": 60, "huang_rhys_factor": null, "classical_barrier_to_nonradiative_capture_eV": 1.41, "emission_peak_if_radiative_eV": 2.62, "emission_width_at_300_K_eV": 0.7}}, "structure": {"cell": {"a": 7.38, "b": 7.104, "c": 8.974}, "sites": [["Sm", "4c", 0.1087, 0.25, 0.0382], ["Se", "4c", 0.213, 0.25, 0.6308], ["Cl", "4c", 0.4438, 0.25, 0.1823], ["O", "4c", 0.2519, 0.25, 0.8145], ["O", "8d", 0.143, 0.5754, 0.0688]], "relaxed_in": "r²SCAN", "starting_structure": "a calculated one from the Materials Project"}, "ground_state": {"method": "r²SCAN", "program": "our DFT code", "energy_above_hull_meV_per_atom": 0, "magnetic_order_without_4f_moments": "none"}, "notes_on_the_results": {"notes": ["The level (+1/−1) takes more than one electron at once, but there the charge 0 lies 0.01 eV higher, so near that a negative U isn't shown.", "At a charge of +1, it has 5 O at 2.05 to 2.23 Å and 2 Cl at 2.59 to 2.63 Å, where Sm had 5 O at 2.27 to 2.43 Å and 2 Cl at 2.79 Å. At a charge of −1, it has 5 O at 1.86 to 2.40 Å and 2 Cl at 2.70 to 2.83 Å, where Sm had 5 O at 2.27 to 2.43 Å and 2 Cl at 2.79 Å, and lies 0.3 Å off the site, and one O atom has moved 0.7 Å off its site. At a charge of −3, it has 5 O at 1.90 to 2.42 Å and 1 Cl at 2.69 Å, where Sm had 5 O at 2.27 to 2.43 Å and 2 Cl at 2.79 Å (of which 1 Cl is now 3.25 Å away), and 2 O atoms have moved 1.4 to 1.8 Å off their sites.", "By these energies the crystal can't form from Cl₂ and O₂ at 1000 K and 1 bar (−1.20 eV for Cl and −1.10 eV for O), so the growth that needs the least of those gases is taken, whether or not it is the best. The competing phases have Sm only as trivalent, so a real phase with another valence could raise the defect's least cost.", "At a charge of −1 the defect can capture a hole from the valence-band top, which frees 3.83 eV. The atoms then move, by 5.2 amu^½ Å in mass-weighted distance, and give 1.21 eV to phonons, so the emission peaks at 2.62 eV. Of that relaxation, 0.35 eV is the correction for the cell's size, mostly for the ions' polarisation beyond it. The motion and its forces are only those within the cell. By the forces that set off that motion, the phonons' mean energy is 60 meV, and so the Huang–Rhys factor is 20. That makes the band 0.64 eV wide at half its height in the cold, and 0.70 eV at 300 K. The two states' parabolas cross 1.4 eV up, which is the classical barrier to capture without light. Any error in HSE06's gap passes into these energies. This capture is at the level (0/−1), 3.83 eV above the valence-band top and 2.22 eV below the conduction-band bottom. That isn't among the levels above, since the state at a charge of 0 misses being stable by 0.01 eV where it comes nearest. In that state, with one unpaired electron and 59% of the atoms' spin on one Se, it has 5 O at 1.92 to 2.32 Å and 2 Cl at 2.65 to 2.79 Å, where Sm had 5 O at 2.27 to 2.43 Å and 2 Cl at 2.79 Å. Stiff modes rule the phonons' mean energy, and far softer ones the atoms' motion, so that Huang–Rhys factor can't be trusted. This isn't the light of a transition within Zr's own d or f shells, which wasn't calculated. The hole is taken from its band's edge, though by this method it first traps itself in this crystal, by 0.77 eV, which would lower the zero-phonon line by as much. In our tests in GaN, this method's emission peaks were 0.15 to 0.9 eV too low.", "At a charge of −3, but for the move of the conduction-band bottom to HSE06's, electrons are bound hardly more deeply than in the perfect crystal, if at all, and may lie on the host. So that charge isn't counted. Whether a charge more negative than −1 is stable isn't known, since that turns on an energy that this method can't give.", "These numbers aren't settled, and are only for information. With the Fermi level at the valence-band top, the formation energy came out at 11.33 eV at a charge of −2 and 15.67 eV at −3. Counted from the valence-band top, the runs put the level (−1/−3) at 4.59 eV.", "With the Fermi level less than 1.18 eV above the valence-band top its energy is below zero, so it would form until it had pushed the Fermi level back."], "on_the_method": {"known_error": "Twenty donors' levels were 0.15 eV from measured ones on average, but the seven deeper than 0.1 eV were 0.4 off and the worst 1.4; formation energies were 0.5 eV off for Schottky and Frenkel pairs, nearly all in halides, and a like calculation of neutral oxygen vacancies was 0.8 eV off."}}, "run_times": {"this_property": ["Our DFT code, r²SCAN single point (24 atoms, 24 k-points): 25 s on 4 vCPUs (Intel Xeon).", "Our DFT code, HSE06 single point with band energies (24 atoms, 3×3×3 k-mesh, bands at 3 k-points): 4.9 min on 16 vCPUs (Intel Xeon).", "Our DFT code, r²SCAN single point with band energies (24 atoms, 54 k-points, bands at 4 k-points): 47 s on 4 vCPUs (Intel Xeon).", "Our DFT code, r²SCAN DFPT Γ-point phonons, permittivity and Born charges with their ground state (24 atoms, 24 k-points, 32-point k-mesh for the field's response in a reduced basis): 9.6 min on 16 vCPUs (AMD EPYC).", "pydefect, finite-size charge corrections, 22 runs: 2 to 4 s each on 4 vCPUs (AMD EPYC), summing to 55 s.", "Its runs, timed or not, include those on the perfect crystal, and any on an element, but not those behind its hull of competing phases."]}}